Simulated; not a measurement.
{"formula": "AgHgCl4", "space_group": "P2_1/c", "property": "relaxed structure and formation energy", "method": {"name": "r²SCAN+rVV10", "program": "dft", "known_error": "On layered crystals in our tests, it missed measured formation enthalpies by 0.08 eV per atom and volumes by 1.9% on average. Its competing phases and elements may have used any of our builds. Put on one zero, their energies agreed within 0.13 meV per atom in nine of ten, but about one magnetic run in fifty ended in another state."}, "notes": ["A learned potential took the relaxation's first steps, and DFT finished it. No distortion of lower symmetry was looked for, except any that an order of spins or orbitals brings, so the crystal may be unstable against one.", "The values with spin–orbit coupling rest on a further run, with no atom moved and the spins started along c. All the others leave it out.", "The hull is built from a list of measured and predicted phases of these elements, in the same method. Most of those were relaxed by a learned potential and then loosely by DFT, which in a few left the potential's cell as it was.", "In our tests the cohesive energies of 22 transition metals missed by 0.4 eV per atom on average, and a compound carries its elements' errors in proportion.", "A label such as Cl1 counts that element's sites, in the structure's order.", "The formation energy is relative to fcc Ag, solid Hg and Cl₂ molecules.", "Our list of phases has no other structure of this formula, so none was compared.", "Without a U, the gap in r²SCAN+rVV10 of a compound with moments on an open d shell can be several times too narrow.", "r²SCAN+rVV10 can choose the wrong magnetic order, or give one to a crystal that really has none."], "caution": "Some of these results are doubtful; see the notes after them.", "structure": {"cell": {"a": 7.209, "b": 3.711, "c": 12.933, "beta": 118.3}, "sites": [["Ag", "2a", 0, 0, 0], ["Hg", "2d", 0.5, 0, 0.5], ["Cl", "4e", 0.015, 0.0018, 0.3751], ["Cl", "4e", 0.4693, 0.5993, 0.6329]], "relaxed_in": "r²SCAN+rVV10", "before_relaxation": {"source": "a calculated one from the Alexandria database", "space_group": "P2_1/c", "cell": {"a": 7.789, "b": 3.786, "c": 13.789, "beta": 116.14}, "sites": [["Ag", "2a", 0, 0, 0], ["Hg", "2d", 0.5, 0, 0.5], ["Cl", "4e", 0.0235, 0.0014, 0.3875], ["Cl", "4e", 0.4661, 0.6184, 0.6257]]}}, "values": {"formation_energy_eV_per_atom": -0.685, "energy_above_hull_meV_per_atom": 25, "cohesive_energy_eV_per_atom": 2.21, "band_gap_eV": 0.36, "gap_is_direct": false, "least_direct_gap_eV": 0.7, "density_g_per_cm3": 4.91, "volume_Å3_per_atom": 25.39, "magnetic_order": "antiferromagnetic", "kind_of_order_is_decided_in_this_method": true, "net_moment_μB_per_formula_unit": 0.0, "formation_energy_with_spin_orbit_eV_per_atom": -0.682, "band_gap_with_spin_orbit_eV": 0.36, "dimensions_of_bonding": 2, "is_polar": false, "nearest_neighbours_Å": {"Hg–Cl": 2.36, "Ag–Cl": 2.49}, "neighbours": {"Ag": "6 Cl (2 at 2.49, 2 at 2.50 and 2 at 3.00 Å) [AgCl₆ octahedron, uneven bonds, angles 84 to 96°]", "Hg": "6 Cl (2 at 2.36, 2 at 2.88 and 2 at 3.08 Å, the nearest two 180° apart)", "Cl1": "2 Ag at 2.49 and 2.50 Å (96° apart) and 1 Hg at 3.08 Å", "Cl2": "2 Hg at 2.36 and 2.88 Å and 1 Ag at 3.00 Å"}, "shortest_distances_of_other_pairs_Å": {"Ag–Ag": 3.71, "Hg–Hg": 3.71}, "lowest_mixture_of_other_formulas": [{"formula": "HgCl2", "space_group": "Pnma", "share_of_atoms": 0.5, "formation_energy_eV_per_atom": -0.845, "structure_is_from": "the Materials Project"}, {"formula": "Ag3Cl5", "space_group": "C2/m", "share_of_atoms": 0.444, "formation_energy_eV_per_atom": -0.621, "structure_is_by_analogy": true}, {"formula": "Cl2", "space_group": "Cmce", "share_of_atoms": 0.056, "formation_energy_eV_per_atom": -0.207, "structure_is_from": "the Materials Project"}], "energy_above_that_mixture_meV_per_atom": 25}, "notes_on_the_results": {"notes": ["Through its 6 Cl, Ag shares edges with 2 Ag and 4 Hg. Through its 6 Cl, Hg shares edges with 4 Ag and 2 Hg.", "The strongest bonds, judged by their lengths, form layers, and the shortest contact between those is Cl–Cl at 3.40 Å.", "A non-collinear magnetic order, of which none was calculated, is likely to be lower.", "The band gap is indirect, from the zone-boundary point k = (0, 0, 0.5) to a point near k = (0.14, 0.27, −0.5). The least direct gap lies at a point near k = (0.01, 0.32, −0.09). Here k is in the reciprocal axes of the conventional cell."]}, "run_times": {"relaxation_and_ground_state": ["The learned potential PET-MAD, first guess at the structure, which DFT may not use (12 atoms): 18 s on 4 vCPUs (AMD EPYC).", "r²SCAN+rVV10 single point, 2 runs (12 atoms): 16 s (60 k-points, light settings) and 29 s (30 k-points, spin-polarised) on 4 vCPUs (Intel Xeon).", "r²SCAN+rVV10 single point, 21 runs (spin-polarised, light settings): from 8 s (12 atoms, 60 k-points) to 30 s (48 atoms, 18 k-points) on 16 vCPUs (Intel Xeon), summing to 6.2 min.", "r²SCAN+rVV10 relaxation, 3 runs (12 atoms, spin-polarised): from 36 s (120 k-points, 9 steps) to 47 s (294 k-points, 2 steps) on 16 vCPUs (Intel Xeon), summing to 2.0 min.", "r²SCAN+rVV10 single point with band energies, 5 runs (12 atoms, spin-polarised): from 16 s (48 k-points, bands at 16 k-points) to 30 s (140 k-points, bands at 249 k-points) on 16 vCPUs (Intel Xeon), summing to 2.0 min.", "r²SCAN+rVV10+SOC single point with band energies (12 atoms, 48 k-points, bands at 16 k-points): 32 s on 16 vCPUs (Intel Xeon).", "Together these used 2.9 vCPU-hours."]}}